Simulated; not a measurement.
{"formula": "In2Sn2Se5", "space_group": "C2/m", "property": "band gap", "method": {"name": "HSE06, without phonons or spin–orbit coupling, but for the values that name the coupling", "program": "dft"}, "notes": ["The change that spin–orbit coupling makes to the gap is from HSE06 made self-consistent with it."], "structure": {"cell": {"a": 18.473, "b": 4.16, "c": 6.776, "beta": 95.72}, "sites": [["In", "4i", 0.1352, 0, 0.8909], ["Sn", "4i", 0.4403, 0, 0.6651], ["Se", "2a", 0, 0, 0], ["Se", "4i", 0.1454, 0, 0.5214], ["Se", "4i", 0.3218, 0, 0.8949]], "relaxed_in": "r²SCAN+rVV10", "starting_structure": "a calculated one from the Alexandria database"}, "values": {"band_gap_eV": 0.33, "gap_type": "direct", "valence_top_at": "Γ", "conduction_bottom_at": "Γ", "least_direct_gap_eV": 0.33, "band_gap_with_spin_orbit_eV": 0.3, "least_direct_gap_with_spin_orbit_eV": 0.3}, "ground_state": {"method": "r²SCAN+rVV10", "program": "dft", "energy_above_hull_meV_per_atom": 63, "band_gap_eV": 0.09, "band_gap_with_spin_orbit_eV": 0.06, "magnetic_order": "none"}, "notes_on_the_results": {"notes": ["The coupling changes the ground state's gap, and its direct gaps on average, by so little that the bands are taken not to be inverted by it."], "on_the_method": {"known_error": "In our tests on 27 semiconductors to which it gave under 1 eV, HSE06 missed the measured gap by 0.2 eV on average."}}, "run_times": {"this_property": ["HSE06 single point, 2 runs (9 atoms): 20 s (64 k-points) and 23 s (36 k-points) on 16 vCPUs (AMD EPYC).", "HSE06 single point with band energies, 7 runs (9 atoms): from 23 s (25 k-points, bands at 2 k-points) to 44 s (64 k-points, bands at 5 k-points) on 16 vCPUs (AMD EPYC), summing to 3.5 min.", "HSE06+SOC single point (9 atoms, 36 k-points): 2.3 min on 16 vCPUs (AMD EPYC).", "HSE06+SOC single point with band energies, 2 runs (9 atoms, 36 k-points, bands at 5 k-points): 2.4 to 2.6 min each on 32 vCPUs (AMD EPYC).", "Together these used 4.4 vCPU-hours."]}}